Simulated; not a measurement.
{"series": "Core levels after adsorption of the monoaminosilanes on bare cubic TaN(100), distorted", "what_changes": "the amino group", "about": "These values are gathered from the members' own records, and the series may have further members that aren't given here. A pair of members is compared in the methods that have both. The methods disagree on it if two put it in opposite orders, each by more than any stated margin, and it's otherwise too close to tell if one is within that margin. Signs are counted likewise. A percentage is null where the mean size is within the margin. Agreement between methods doesn't show that they're right.", "quantities": [{"quantity": "Si 2p3/2 binding energy from the Fermi level, in eV", "methods_and_checks": ["Plane-wave PAW DFT in VASP 6.6.1, as the difference of total energies with and without a core hole, corrected on a surface for the hole's periodic images. Each functional takes the same structure, which r²SCAN+rVV10 in our DFT code relaxed, mostly from a learned potential's proposal. Each element's binding energies are tied to one measured line, so the functionals' agreement on their size shows little, and it's their changes between members that test them. The runs have a frozen core, and on our test molecules r²SCAN's 2p shifts of Al, Si, P and S were on average 6 to 7% larger than all-electron PySCF's, by up to 0.6 eV, and some metals' were off by as large a share or more. A small shift whose initial- and final-state parts nearly cancel can be off by a larger one. A member with unlike atoms of an element gives the sort that its note names. Unless the quantity names an element, that atom can be of another element from one member to the next, as the one that binds comes first. Outside metals each face has its own zero, its vacuum level, so a change of binding energy between faces includes that of their potentials, and spectra wouldn't show it as it stands. Members can differ in their site and coverage, and their own records have the known errors."], "members": [{"member": "SiH3(NiPr2)", "note": "2p3/2 of Si in SiH3(NiPr2), bonded to 3 H and N, and to N of the surface; its own record has a doubt; its sort is unchecked against measurements. Here the slab is probably too thin or too distorted, so Ta's lines may be off by 0.8 eV, which can be most of a shift, and others are less sure.", "r²SCAN": 101.79, "RPBE": 101.68, "PBEsol": 101.6}, {"member": "SiH3(NSi2H6)", "note": "2p3/2 of Si in SiH3(NSi2H6), bonded to 3 H and N, and to N of the surface; only 1 of the 2 such atoms; its own record has a doubt; its sort is unchecked against measurements. Here the slab is probably too thin or too distorted, so Ta's lines may be off by 0.8 eV, which can be most of a shift, and others are less sure.", "r²SCAN": 101.96, "RPBE": 101.84, "PBEsol": 101.76}], "agreement": {"margin": 0.1, "all methods": {"on_each_member's_sign": {"agree": 2, "disagree": 0}, "on_each_pair's_order": {"agree": 1, "disagree": 0}}, "RPBE against r²SCAN": {"on_each_member's_sign": {"agree": 2, "disagree": 0}, "on_each_pair's_order": {"agree": 1, "disagree": 0}, "mean_difference": -0.115, "mean_absolute_difference_as_percent_of_the_mean_size": 0.1, "mean_absolute_difference_in_changes_between_members_as_percent_of_their_mean_size": 5.9}, "PBEsol against r²SCAN": {"on_each_member's_sign": {"agree": 2, "disagree": 0}, "on_each_pair's_order": {"agree": 1, "disagree": 0}, "mean_difference": -0.195, "mean_absolute_difference_as_percent_of_the_mean_size": 0.2, "mean_absolute_difference_in_changes_between_members_as_percent_of_their_mean_size": 5.9}}}, {"quantity": "shift of the named atom's line from the free molecule's, in eV", "methods_and_checks": ["Plane-wave PAW DFT in VASP 6.6.1, as the difference of total energies with and without a core hole, corrected on a surface for the hole's periodic images. Each functional takes the same structure, which r²SCAN+rVV10 in our DFT code relaxed, mostly from a learned potential's proposal. Each element's binding energies are tied to one measured line, so the functionals' agreement on their size shows little, and it's their changes between members that test them. The runs have a frozen core, and on our test molecules r²SCAN's 2p shifts of Al, Si, P and S were on average 6 to 7% larger than all-electron PySCF's, by up to 0.6 eV, and some metals' were off by as large a share or more. A small shift whose initial- and final-state parts nearly cancel can be off by a larger one. A member with unlike atoms of an element gives the sort that its note names. Unless the quantity names an element, that atom can be of another element from one member to the next, as the one that binds comes first. Outside metals each face has its own zero, its vacuum level, so a change of binding energy between faces includes that of their potentials, and spectra wouldn't show it as it stands. Members can differ in their site and coverage, and their own records have the known errors."], "members": [{"member": "SiH3(NiPr2)", "note": "2p3/2 of Si in SiH3(NiPr2), bonded to 3 H and N, and to N of the surface; counted from free SiH3(NiPr2)'s Si bonded to 3 H and N; its own record has a doubt; its sort is unchecked against measurements. Here the slab is probably too thin or too distorted, so Ta's lines may be off by 0.8 eV, which can be most of a shift, and others are less sure.", "r²SCAN": -1.34, "RPBE": -1.49, "PBEsol": -1.3}, {"member": "SiH3(NSi2H6)", "note": "2p3/2 of Si in SiH3(NSi2H6), bonded to 3 H and N, and to N of the surface; only 1 of the 2 such atoms; counted from free SiH3(NSi2H6)'s Si bonded to 3 H and N; its own record has a doubt; its sort is unchecked against measurements. Here the slab is probably too thin or too distorted, so Ta's lines may be off by 0.8 eV, which can be most of a shift, and others are less sure.", "r²SCAN": -1.92, "RPBE": -2.06, "PBEsol": -1.86}], "agreement": {"margin": 0.1, "all methods": {"on_each_member's_sign": {"agree": 2, "disagree": 0}, "on_each_pair's_order": {"agree": 1, "disagree": 0}}, "RPBE against r²SCAN": {"on_each_member's_sign": {"agree": 2, "disagree": 0}, "on_each_pair's_order": {"agree": 1, "disagree": 0}, "mean_difference": -0.145, "mean_absolute_difference_as_percent_of_the_mean_size": 8.9, "mean_absolute_difference_in_changes_between_members_as_percent_of_their_mean_size": 1.7}, "PBEsol against r²SCAN": {"on_each_member's_sign": {"agree": 2, "disagree": 0}, "on_each_pair's_order": {"agree": 1, "disagree": 0}, "mean_difference": 0.05, "mean_absolute_difference_as_percent_of_the_mean_size": 3.1, "mean_absolute_difference_in_changes_between_members_as_percent_of_their_mean_size": 3.4}}}, {"quantity": "N 1s binding energy from the Fermi level, in eV", "methods_and_checks": ["Plane-wave PAW DFT in VASP 6.6.1, as the difference of total energies with and without a core hole, corrected on a surface for the hole's periodic images. Each functional takes the same structure, which r²SCAN+rVV10 in our DFT code relaxed, mostly from a learned potential's proposal. Each element's binding energies are tied to one measured line, so the functionals' agreement on their size shows little, and it's their changes between members that test them. The runs have a frozen core, and on our test molecules r²SCAN's 2p shifts of Al, Si, P and S were on average 6 to 7% larger than all-electron PySCF's, by up to 0.6 eV, and some metals' were off by as large a share or more. A small shift whose initial- and final-state parts nearly cancel can be off by a larger one. A member with unlike atoms of an element gives the sort that its note names. Unless the quantity names an element, that atom can be of another element from one member to the next, as the one that binds comes first. Outside metals each face has its own zero, its vacuum level, so a change of binding energy between faces includes that of their potentials, and spectra wouldn't show it as it stands. Members can differ in their site and coverage, and their own records have the known errors."], "members": [{"member": "SiH3(NiPr2)", "note": "1s of N in SiH3(NiPr2), bonded to 2 C and Si; its own record has a doubt; its sort is unchecked against measurements. Here the slab is probably too thin or too distorted, so Ta's lines may be off by 0.8 eV, which can be most of a shift, and others are less sure. With a hole in every cell the work function is under 2 eV, so the species probably draws too many electrons.", "r²SCAN": 399.09, "RPBE": 399.05, "PBEsol": 399.09}, {"member": "SiH3(NSi2H6)", "note": "1s of N in SiH3(NSi2H6), bonded to 3 Si, and to Ta of the surface; its own record has a doubt; its sort is unchecked against measurements. Here the slab is probably too thin or too distorted, so Ta's lines may be off by 0.8 eV, which can be most of a shift, and others are less sure.", "r²SCAN": 398.52, "RPBE": 398.47, "PBEsol": 398.58}], "agreement": {"margin": 0.1, "all methods": {"on_each_member's_sign": {"agree": 2, "disagree": 0}, "on_each_pair's_order": {"agree": 1, "disagree": 0}}, "RPBE against r²SCAN": {"on_each_member's_sign": {"agree": 2, "disagree": 0}, "on_each_pair's_order": {"agree": 1, "disagree": 0}, "mean_difference": -0.045, "mean_absolute_difference_as_percent_of_the_mean_size": 0.0, "mean_absolute_difference_in_changes_between_members_as_percent_of_their_mean_size": 1.8}, "PBEsol against r²SCAN": {"on_each_member's_sign": {"agree": 2, "disagree": 0}, "on_each_pair's_order": {"agree": 1, "disagree": 0}, "mean_difference": 0.03, "mean_absolute_difference_as_percent_of_the_mean_size": 0.0, "mean_absolute_difference_in_changes_between_members_as_percent_of_their_mean_size": 10.5}}}, {"quantity": "shift from the substrate's own line, of a surface atom that the species has changed, in eV", "methods_and_checks": ["Plane-wave PAW DFT in VASP 6.6.1, as the difference of total energies with and without a core hole, corrected on a surface for the hole's periodic images. Each functional takes the same structure, which r²SCAN+rVV10 in our DFT code relaxed, mostly from a learned potential's proposal. Each element's binding energies are tied to one measured line, so the functionals' agreement on their size shows little, and it's their changes between members that test them. The runs have a frozen core, and on our test molecules r²SCAN's 2p shifts of Al, Si, P and S were on average 6 to 7% larger than all-electron PySCF's, by up to 0.6 eV, and some metals' were off by as large a share or more. A small shift whose initial- and final-state parts nearly cancel can be off by a larger one. A member with unlike atoms of an element gives the sort that its note names. Unless the quantity names an element, that atom can be of another element from one member to the next, as the one that binds comes first. Outside metals each face has its own zero, its vacuum level, so a change of binding energy between faces includes that of their potentials, and spectra wouldn't show it as it stands. Members can differ in their site and coverage, and their own records have the known errors."], "members": [{"member": "SiH3(NiPr2)", "note": "1s of surface N bonded to 5 Ta, and to Si of the species; its own record has a doubt; its sort is unchecked against measurements. Here the slab is probably too thin or too distorted, so Ta's lines may be off by 0.8 eV, which can be most of a shift, and others are less sure.", "r²SCAN": -0.58, "RPBE": -0.58, "PBEsol": -0.57}, {"member": "SiH3(NSi2H6)", "note": "4f7/2 of surface Ta bonded to 5 N, and to N of the species; its own record has a doubt; its sort is unchecked against measurements. Here the slab is probably too thin or too distorted, so Ta's lines may be off by 0.8 eV, which can be most of a shift, and others are less sure.", "r²SCAN": -0.25, "RPBE": -0.27, "PBEsol": -0.27}], "agreement": {"margin": 0.1, "all methods": {"on_each_member's_sign": {"agree": 2, "disagree": 0}, "on_each_pair's_order": {"agree": 1, "disagree": 0}}, "RPBE against r²SCAN": {"on_each_member's_sign": {"agree": 2, "disagree": 0}, "on_each_pair's_order": {"agree": 1, "disagree": 0}, "mean_difference": -0.01, "mean_absolute_difference_as_percent_of_the_mean_size": 2.4, "mean_absolute_difference_in_changes_between_members_as_percent_of_their_mean_size": 6.1}, "PBEsol against r²SCAN": {"on_each_member's_sign": {"agree": 2, "disagree": 0}, "on_each_pair's_order": {"agree": 1, "disagree": 0}, "mean_difference": -0.005, "mean_absolute_difference_as_percent_of_the_mean_size": 3.6, "mean_absolute_difference_in_changes_between_members_as_percent_of_their_mean_size": 9.1}}}]}